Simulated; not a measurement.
{"formula": "NiO", "space_group": "Fm-3m", "property": "the thermal expansion, the Grüneisen parameter, and the volume and bulk modulus when warm", "method": {"name": "quasi-harmonic phonons, starting from the crystal as relaxed in r²SCAN+U (U = 2.4 eV on Ni)", "program": "The DFT code; the learned potential PET-OMat", "settings": {"functional": "r2SCAN+U", "axes": false}, "run_in": "r²SCAN+U", "by_quantity": ["bulk modulus: r²SCAN+U, Reuss's bound at 300 K", "Grüneisen parameter, linear thermal expansion: r²SCAN+U, quasi-harmonic to first order, at 300 K", "heat capacity: r²SCAN+U, quasi-harmonic to first order, at constant pressure, with the electrons' part, if any, at 300 K", "mean linear thermal expansion: r²SCAN+U, quasi-harmonic to first order"], "in_general": "Phonons at a few wavevectors are calculated with the crystal pulled and pushed, after relaxing it in the chosen functional. Grüneisen's relation gives the expansion, at the volume of 0 K. Further anharmonicity and magnetic disorder are left out. For 50 simple crystals at 300 K, PBEsol and r²SCAN were typically 5–10% off measurement, and one time in ten a quarter off (Adachi, 2009; Corruccini and Gniewek, 1961; others). The DFT code gives the forces and stresses. Our own scripts take the compliance and the phonons by finite differences, and sum over the modes. Learned potentials, on structures that they relaxed, usually guide the choice of wavevectors and swelling.", "caveats": ["Learned potentials only chose its wavevectors and screened its stability.", "This first-order formula was chosen here over the full quasi-harmonic one because it matched measured expansions better, and this crystal may have been among those compared."]}, "values": {"mean_linear_thermal_expansion_at_300_K_by_r²SCAN+U_in_10⁻⁶/K": 9.8, "mean_linear_thermal_expansion_from_300_to_1000_K_by_r²SCAN+U_in_10⁻⁶/K": 11.4, "mean_Grüneisen_parameter_at_300_K_by_r²SCAN+U": 1.66, "thermal_pressure_coefficient_at_300_K_by_r²SCAN+U_in_MPa/K": 6.04, "Reuss_bulk_modulus_at_300_K_by_r²SCAN+U_in_GPa": "202.5 (and 212.7 at 0 K without vibrations)", "heat_capacity_at_constant_pressure_at_300_K_by_r²SCAN+U_in_J/(K·mol_of_atoms)": 20.5, "volume_at_300_K_with_vibrations_by_r²SCAN+U_in_Å³_per_atom": "9.27 (and 9.15 without them)", "mean_linear_thermal_expansion_at_300_K_in_the_full_quasi-harmonic_approximation_by_r²SCAN+U_in_10⁻⁶/K": 10.2, "share_of_the_positive_part_of_the_expansion_at_300_K_that_modes_with_a_negative_Grüneisen_parameter_cancel_by_r²SCAN+U_in_%": 0}, "structure": {"cell": {"a": 4.183}, "sites": [["Ni", "4a", 0, 0, 0], ["O", "4b", 0.5, 0.5, 0.5]], "relaxed_in": "r²SCAN+U (U = 2.4 eV on Ni)", "starting_structure": "a measured one from the Crystallography Open Database"}, "notes_on_the_results": {"notes": ["Thermal expansion, quasi-harmonic to first order, in the DFT code with r²SCAN+U. The phonons are frozen waves at 3 special wavevectors, in supercells of up to 16 atoms, with the crystal pulled and pushed by up to 0.8%. The wavevectors were chosen by the learned potential PET-OMat, which gives 11.5 × 10⁻⁶/K for the mean coefficient, on a structure that the potential relaxed and DFT didn't. In our tests such a set typically missed a denser one's mean coefficient by 1%, and one time in ten by 4%.", "At 300 K the mean linear coefficient is 9.8 × 10⁻⁶/K. The mean coefficient is 3.3 at 100 K, 7.7 at 200 K, 10.7 at 400 K, 11.2 at 500 K, 11.6 at 700 K, 11.9 at 1000 K and 12.0 at 1300 K, and averages 11.4 from 300 to 1000 K. The modes and the stiffness are kept as at 0 K, so a real crystal's coefficient usually rises further when hot.", "At 300 K the coefficient is the mean Grüneisen parameter, 1.66, times the heat capacity, 3.64 J/(K cm³), over three times the bulk modulus, 206.1 GPa by Reuss's bound, all at the volume that zero-point motion gives at 0 K. The first two multiply to the thermal pressure coefficient, by which the pressure rises at fixed volume: 6.04 MPa/K. The full quasi-harmonic approximation, which lets the crystal soften as it swells and here, as a simplification, takes each frequency as a straight line in the strain, gives 10.2 × 10⁻⁶/K, and in insulators tends to overshoot.", "The lower half of the modes, at 213 cm⁻¹ on average and with 93% of their kinetic energy on Ni, have a Grüneisen parameter of 1.37, and add 4.5 × 10⁻⁶/K to the mean coefficient. For the upper half (430 cm⁻¹, 93% on O) those are 2.03 and 5.2. In our test, a finer set of wavevectors typically moved such a parameter by under 0.1, but by up to 0.4, and a frequency by up to 6%. No mode at these wavevectors has a negative Grüneisen parameter.", "Zero-point motion changes the static crystal's volume by +0.86%, and warming to 300 K by a further +0.47%, which makes 9.27 Å³ per atom. That takes the bulk modulus from the static crystal's 212.7 GPa to 202.5. The heat capacity at 300 K is 20.2 J/(K·mol of atoms) at constant volume, and 20.5 at constant pressure.", "The calculated modes' frequencies follow, in cm⁻¹ at the volume of 0 K, with each one's Grüneisen parameter under an even pressure in brackets. At q = (1/4, 1/4, 1/4), which stands for 25.0% of the zone: 135 (1.98), 136 (1.99), 223 (1.17), 357 (2.50), 366 (2.49), 563 (1.20). At q = (3/4, 1/4, 1/4), which stands for 50.0% of the zone: 189 (1.19), 220 (1.47), 279 (1.06), 380 (2.33), 403 (2.11), 508 (1.45). At q = (3/4, 1/4, 1/4), which stands for 25.0% of the zone: 189 (1.18), 220 (1.48), 275 (1.04), 386 (2.34), 402 (2.10), 506 (1.43). Here q is in the reciprocal axes of the conventional cell.", "In DFT the crystal is stable at the wavevectors that were calculated, near the volume that zero-point motion gives it, and hasn't been tested elsewhere. It is stable throughout the zone in the learned potential PET-OMat, on a structure that the potential relaxed and DFT didn't. Left out are defects, melting and other changes of phase, and any anharmonicity beyond the modes' shift with strain. The spins keep their order at 0 K, so what its loss does to the volume, which makes Invar and other magnets shrink, is left out too."], "on_the_method": {"caveats": ["The wavevectors were chosen by the learned potential PET-OMat, which gives 11.5 × 10⁻⁶/K for the mean coefficient, on a structure that the potential relaxed and DFT didn't. In our tests such a set typically missed a denser one's mean coefficient by 1%, and one time in ten by 4%.", "For the upper half (430 cm⁻¹, 93% on O) those are 2.03 and 5.2. In our test, a finer set of wavevectors typically moved such a parameter by under 0.1, but by up to 0.4, and a frequency by up to 6%."]}}, "run_times": {"this_calculation": ["The learned potential PET-OMat, relaxation, and quasi-harmonic phonons in supercells (2-atom unit cell): 25 s on 4 vCPUs (AMD EPYC).", "r²SCAN+U single point, 15 runs (spin-polarised): from 12 s (4 atoms, 784 k-points) to 5.2 min (16 atoms, 64 k-points) on 4 vCPUs (Intel Xeon), summing to 33 min.", "r²SCAN+U single point, 7 runs (16 atoms, 64 k-points, spin-polarised): 46 to 81 s each on 16 vCPUs (Intel Xeon), summing to 7.3 min.", "Together these used 4.2 vCPU-hours."]}}